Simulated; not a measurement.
{"formula": "Sr2Al3Ge", "space_group": "Pmm2", "property": "orbital make-up of the electronic states", "method": {"name": "r²SCAN, with Löwdin's projections of the states", "program": "our DFT code", "known_error": "In our tests on 61 crystals, our DFT code and VASP agreed within 0.05 eV on a centre and 1 point on a share nine times in ten, but another choice of orbitals often changes a share by 10 to 60% of itself, and typically moves a centre by 0.1 eV, or by 0.3 for an early metal's d and 0.7 for a metal's p."}, "notes": ["Our DFT code projects the states on free atoms' orbitals, made orthogonal by Löwdin's method, and our own script averages over energy, so counts and shares are approximate.", "A shell's centre is the mean energy of the middle 80% of its filled states, over all its element's atoms, and its marks are the means around their 10% and 90% points. Its count includes its share of the bonds, so a formally empty shell has one too.", "Energies are from the Fermi level, and states are counted down to −17 eV. A shell may have gaps between its marks, so its centre is a mean and needn't be a level. Weight in a distant band can pull a mark far out, and the centre too.", "Densities of states are of both spins, and are converged to about 5%, except beside narrow peaks and in dips. Those at the Fermi level are averaged over about 0.1 eV, so beside a steep edge they take in its tail.", "The rest of the states lies in shells that aren't named, such as most elements' outer s, or in no orbital, as between the atoms. Most metals' empty p shells aren't projected on, so their neighbours' counts and shares take in part of that weight.", "The empty d shell of Sr is projected on for the shares, and not for the counts.", "The d shell of Sr is wide enough to take in part of the neighbours' states, so its weight at the Fermi level can be too high."], "caution": "The crystal's structure or ground state is in some doubt; see the notes after the results.", "structure": {"cell": {"a": 4.408, "b": 4.818, "c": 7.608}, "sites": [["Sr", "1a", 0, 0, 0], ["Sr", "1c", 0.5, 0, 0.4922], ["Al", "1b", 0, 0.5, 0.3294], ["Al", "1b", 0, 0.5, 0.6658], ["Al", "1d", 0.5, 0.5, 0.8311], ["Ge", "1d", 0.5, 0.5, 0.161]], "relaxed_in": "r²SCAN", "starting_structure": "a calculated one from the Alexandria database"}, "values": {"filled_shells": {"Al 3p": {"electrons_per_atom": 2.6, "centre_eV": -2.21, "lower_mark_eV": -6.3, "upper_mark_eV": -0.5}, "Ge 4s": {"electrons_per_atom": 1.3, "centre_eV": -9.0, "lower_mark_eV": -9.7, "upper_mark_eV": -5.1}, "Ge 4p": {"electrons_per_atom": 3.5, "centre_eV": -2.62, "lower_mark_eV": -5.5, "upper_mark_eV": -1.0}}, "states_at_the_fermi_level_per_eV_per_atom": 0.3, "mean_states_per_eV_per_atom_in_ranges_from_the_fermi_level": {"−1.5 to 0 eV": 0.49, "−0.3 to 0 eV": 0.29, "0 to 0.3 eV": 0.34, "0 to 1.5 eV": 0.37}, "shares_at_the_fermi_level_percent": {"Sr 4d": 45, "Al 3p": 40, "Ge 4p": 7, "Ge 4s": 1, "the rest": 6}, "states_at_the_fermi_level_per_eV_per_atom_of_its_element": {"Sr 4d": 0.41, "Al 3p": 0.24, "Ge 4s": 0.02, "Ge 4p": 0.14}}, "ground_state": {"method": "r²SCAN", "program": "our DFT code", "energy_above_hull_meV_per_atom": 29, "magnetic_order": "none"}, "notes_on_the_results": {"notes": ["Within 1.5 eV of the Fermi level the density of states, per eV and atom and averaged over about 0.1 eV, is highest (0.72) at −1.40 eV. It stays above half of that from −2.98 to −0.33 eV, which reaches beyond those 1.5 eV. Within 1.5 eV of the Fermi level it is lowest (0.28) at −0.15 eV.", "The remaining notes are on the crystal's structure and ground state.", "Learned potentials relaxed some other structures of this formula and put them higher, and DFT didn't calculate them, so one may still be lower."]}, "run_times": {"this_property": ["Our DFT code, r²SCAN single point with density of states, 2 runs (6 atoms, 320 k-points, 1,890-point k-mesh for the density of states): 20 to 25 s each on 16 vCPUs (AMD EPYC).", "Of these, the runs added for the analysis of the shells (methods run: r²SCAN) used 6.7 vCPU-minutes.", "Of these, the runs added for the analysis of the Fermi level (methods run: r²SCAN) used 5.3 vCPU-minutes.", "A calculation may also rest on runs that weren't added for it."]}}